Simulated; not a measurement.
{"formula": "Mg2PN3", "space_group": "Cmc2_1", "property": "relaxed structure and formation energy", "method": {"name": "r²SCAN", "program": "dft", "known_error": "On compounds other than oxides and halides in our tests, it missed measured formation enthalpies by 0.06 eV per atom and volumes by 1.6% on average. Its competing phases and elements may have used one too. Put on one zero, their energies agreed within 0.13 meV per atom in nine of ten, but about one magnetic run in fifty ended in another state."}, "notes": ["A learned potential took the relaxation's first steps, and DFT finished it. No distortion of lower symmetry was looked for, except any that an order of spins or orbitals brings, so the crystal may be unstable against one.", "The hull is built from a list of measured and predicted phases of these elements, in the same method. Most of those were relaxed by a learned potential and then loosely by DFT, which in a few left the potential's cell as it was.", "A label such as N1 counts that element's sites, in the structure's order.", "The formation energy is relative to hcp Mg, black P (measured enthalpies usually start from red P or else from white P, which lies higher) and N₂ molecules.", "The gap in r²SCAN is typically 20 to 30% too narrow, by our tests."], "structure": {"cell": {"a": 9.723, "b": 5.653, "c": 4.708}, "sites": [["Mg", "8b", 0.1633, 0.1662, 0], ["P", "4a", 0, 0.338, 0.478], ["N", "4a", 0, 0.3901, 0.1236], ["N", "8b", 0.1405, 0.1968, 0.5498]], "relaxed_in": "r²SCAN", "before_relaxation": {"source": "a calculated one from the Materials Project", "space_group": "Cmc2_1", "cell": {"a": 9.712, "b": 5.647, "c": 4.707}, "sites": [["Mg", "8b", 0.1632, 0.1662, 0], ["P", "4a", 0, 0.3383, 0.479], ["N", "4a", 0, 0.3906, 0.1255], ["N", "8b", 0.1403, 0.1972, 0.5509]]}}, "values": {"formation_energy_eV_per_atom": -1.125, "energy_above_hull_meV_per_atom": 0, "cohesive_energy_eV_per_atom": 4.65, "band_gap_eV": 4.3, "gap_is_direct": false, "least_direct_gap_eV": 5.02, "density_g_per_cm3": 3.12, "volume_Å3_per_atom": 10.78, "magnetic_order": "none", "dimensions_of_bonding": 3, "is_polar": true, "nearest_neighbours_Å": {"P–N": 1.62, "Mg–N": 2.07}, "neighbours": {"Mg": "5 N (4 at 2.07 to 2.14 and 1 at 2.60 Å) [distorted MgN₅ trigonal bipyramid]", "P": "4 N (2 at 1.62, 1 at 1.68 and 1 at 1.69 Å)", "N1": "2 P at 1.68 and 1.69 Å (124° apart) and 2 Mg at 2.11 Å", "N2": "1 P at 1.62 Å and 4 Mg (3 at 2.07 to 2.14 and 1 at 2.60 Å)"}, "shortest_distances_of_other_pairs_Å": {"Mg–Mg": 3.01}, "lowest_mixture_of_other_formulas": [{"formula": "MgP2N4", "space_group": "I-4", "share_of_atoms": 0.583, "formation_energy_eV_per_atom": -0.851, "structure_is_from": "our own calculations"}, {"formula": "Mg3N2", "space_group": "Ia-3", "share_of_atoms": 0.417, "formation_energy_eV_per_atom": -0.922, "structure_is_from": "the Materials Project"}], "energy_above_that_mixture_meV_per_atom": -244}, "measured": ["The measured optical gap is 5 eV, at an unstated temperature, by diffuse reflectance spectroscopy, taken here to be of the form with space group Cmc2_1 (Mallmann et al., Chemistry – A European Journal, 2018).", "Measured: band gap 5.0 eV (powder, diffuse reflectance).", "Measured: optical gap 5.0 eV (at an unstated temperature, by diffuse reflectance spectroscopy).", "Measured: volume 10.87 Å³/atom (diffraction)."], "notes_on_the_results": {"notes": ["Through its 5 N, Mg shares edges with 4 Mg and 1 P, and corners with 5 Mg (Mg–N–Mg 97 to 166°) and 4 P. Through its 4 N, P shares edges with 2 Mg, and corners with 8 Mg and 2 P (P–N–P 124°).", "Learned potentials relaxed some other structures of this formula and put them higher, and DFT didn't calculate them. The nearest is in space group Cmce, and is estimated to lie about 170 meV per atom higher.", "The relaxed crystal is itself among the listed phases, one from the Materials Project, and the Materials Project or the COD lists a sample in its space group.", "No moments survive from a start with parallel spins.", "The band gap is indirect, from a point near k = (0, 0, 0.48) to Γ. The least direct gap lies at a point near k = (1, 0.27, 0.29). Here k is in the reciprocal axes of the conventional cell."]}, "run_times": {"relaxation_and_ground_state": ["r²SCAN single point, 2 runs (12 atoms): 7 s (288 k-points) and 13 s (72 k-points, spin-polarised) on 4 vCPUs.", "r²SCAN relaxation (12 atoms, 72 k-points, 4 steps): 6 s on 4 vCPUs (AMD EPYC).", "r²SCAN single point with band energies, 3 runs (12 atoms, 72 k-points): from 4 s (bands at 7 k-points) to 8 s (bands at 96 k-points) on 4 vCPUs (AMD EPYC), summing to 17 s.", "Together these used 2.9 vCPU-minutes."]}}